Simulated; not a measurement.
{"formula": "CeCd(PO4)2", "space_group": "I-4m2", "property": "Bader charges", "method": {"name": "r²SCAN, with Bader's analysis of the density", "program": "our DFT code", "known_error": "In our tests on over 100 crystals, our DFT code's and VASP's mean charges of an element differed by 0.01 e in the median, and by about 0.3 e at most, in perchlorates, where our DFT code's match a calculation with all the electrons."}, "notes": ["A Bader charge is not an oxidation state: in a salt it's usually smaller, and in an alloy it also counts how the atoms share the space.", "Our own script averages the atoms' charges, and gives any maximum of the density on a bond between two like atoms of a non-metal or metalloid to those atoms.", "The remaining notes are on the crystal's structure and ground state.", "The gap of an oxide of Zn, Cd, In or tetravalent Sn in r²SCAN is often half the real one."], "structure": {"cell": {"a": 6.945, "c": 6.097}, "sites": [["Ce", "2a", 0, 0, 0], ["Cd", "2c", 0, 0.5, 0.25], ["P", "2b", 0, 0, 0.5], ["P", "2d", 0, 0.5, 0.75], ["O", "8i", 0.1723, 0, 0.6595], ["O", "8i", 0.3239, 0, 0.0958]], "relaxed_in": "r²SCAN", "starting_structure": "a calculated one, made by putting other elements into a structure from the Materials Project or the Crystallography Open Database and relaxing it with the learned potential PET-OMat"}, "values": {"mean_charges_e": {"Ce": 2.55, "Cd": 1.5, "P": 3.87, "O": -1.47}, "mean_basin_volumes_Å3": {"Ce": 14.9, "Cd": 13.2, "P": 2.8, "O": 14.2}}, "ground_state": {"method": "r²SCAN", "program": "our DFT code", "energy_above_hull_meV_per_atom": 0, "magnetic_order": "none"}, "run_times": {"this_property": ["Our DFT code, r²SCAN single point with Bader charges (12 atoms, 256 k-points): 26 s on 4 vCPUs (Intel Xeon)."]}}